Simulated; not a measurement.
{"formula": "SrCaNiGa", "space_group": "R3m", "property": "Bader charges", "method": {"name": "r²SCAN+rVV10, with Bader's analysis of the density", "program": "our DFT code", "known_error": "In our tests on over 100 crystals, our DFT code's and VASP's mean charges of an element differed by 0.01 e in the median, and by about 0.3 e at most, in perchlorates, where our DFT code's match a calculation with all the electrons."}, "notes": ["A Bader charge is not an oxidation state: in a salt it's usually smaller, and in an alloy it also counts how the atoms share the space.", "Our own script averages the atoms' charges, and gives any maximum of the density on a bond between two like atoms of a non-metal or metalloid to those atoms.", "Electrons between the atoms, as in an electride, count as an atom's unless the density has a maximum there."], "structure": {"cell": {"a": 4.169, "c": 23.145}, "sites": [["Sr", "3a", 0, 0, 0], ["Ca", "3a", 0, 0, 0.1726], ["Ni", "3a", 0, 0, 0.4247], ["Ga", "3a", 0, 0, 0.7586]], "relaxed_in": "r²SCAN+rVV10", "starting_structure": "a calculated one from the Alexandria database"}, "values": {"mean_charges_e": {"Sr": 1.06, "Ca": 0.91, "Ni": -1.15, "Ga": -0.82}, "mean_basin_volumes_Å3": {"Sr": 30.2, "Ca": 30.1, "Ni": 27.1, "Ga": 28.7}}, "ground_state": {"method": "r²SCAN+rVV10", "program": "our DFT code", "energy_above_hull_meV_per_atom": 62, "magnetic_order": "none"}, "run_times": {"this_property": ["Our DFT code, r²SCAN+rVV10 single point with Bader charges (4 atoms, 2,048 k-points, spin-polarised): 85 s on 16 vCPUs (AMD EPYC)."]}}